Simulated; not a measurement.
{"formula": "PdTe5", "space_group": "P2/m", "property": "plasma frequency and Fermi velocity", "method": {"name": "r²SCAN+rVV10", "program": "The DFT code and BoltzTraP2 26.3.1", "known_error": "In our tests on 28 metals, its plasma frequencies missed the measured ones by 13% in the median and were mostly too high, most of all in the magnets Fe and FeSn, at 1.7 and 2.6 times the measured."}, "notes": ["BoltzTraP2 interpolated the bands from 6898 irreducible k-points. The sums over the Fermi surface are at 300 K, without spin–orbit coupling. The plasma frequency is Drude's, unscreened. All electrons are taken to have one mean free path λ, which isn't calculated. Correlations that make electrons heavier are left out."], "structure": {"cell": {"a": 5.151, "b": 4.136, "c": 8.07, "beta": 90.84}, "sites": [["Pd", "1a", 0, 0, 0], ["Te", "1f", 0, 0.5, 0.5], ["Te", "2m", 0.275, 0, 0.2877], ["Te", "2n", 0.2983, 0.5, 0.8784]], "relaxed_in": "r²SCAN+rVV10", "starting_structure": "a calculated one from the Alexandria database"}, "values": {"plasma_frequency_eV": 5.06, "rms_fermi_velocity_1e5_m_per_s": 8.59, "resistivity_times_mean_free_path_1e-16_ohm_m2": 17.5, "lowest_plasma_frequency_eV": 2.23, "highest_plasma_frequency_eV": 6.13, "resistivity_times_mean_free_path_along_best_axis_1e-16_ohm_m2": 12.0, "resistivity_times_mean_free_path_along_worst_axis_1e-16_ohm_m2": 71.4}, "ground_state": {"method": "r²SCAN+rVV10", "program": "dft", "energy_above_hull_meV_per_atom": 29, "magnetic_order": "none"}, "notes_on_the_results": {"notes": ["The plasma frequency is 6.13 eV at 39° from a, 5.85 along b and 2.23 at 39° from the normal to the ab plane, with a root mean square of 5.06.", "The resistivity times λ is 12.0 × 10⁻¹⁶ Ω m² at 39° from a, 13.5 along b and 71.4 at 39° from the normal to the ab plane, with a harmonic mean of 17.5."]}, "run_times": {"this_property": ["r²SCAN+rVV10 single point with band energies, 13 runs (6 atoms, 256 k-points): from 6 s (bands at 128 k-points) to 1.9 min (bands at 1,724 k-points) on 16 vCPUs, summing to 5.2 min.", "BoltzTraP2, band interpolation and Boltzmann transport, 4 runs (6 atoms): from 7 s (4 bands, 330 irreducible k-points) to 32 s (5 bands, 2,415 irreducible k-points) on 4 vCPUs (AMD EPYC), summing to 59 s.", "BoltzTraP2, band interpolation and Boltzmann transport (6 atoms, 5 bands, 6,898 irreducible k-points): 2.0 min on 32 vCPUs (Intel Xeon).", "Together these used 2.5 vCPU-hours."]}}